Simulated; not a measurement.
{"formula": "Li5Fe5Ti2O12", "space_group": "C2", "property": "orbital make-up of the electronic states", "method": {"name": "r²SCAN+U (U = 2.5 eV on Fe and 1.4 eV on Ti), with Löwdin's projections of the states", "program": "our DFT code", "known_error": "In our tests on eleven compounds of Cr to Ni, VASP's U, which acts on other orbitals than our DFT code's, gave the d states 1 to 9 points more of the valence edge, in one made the lowest empty state another band's, and moved the d states' centre up by up to 0.4 eV and the anion's p down by up to 0.6 in the five where those were compared, while another choice of orbitals often changes a share by 10 to 60% of itself."}, "notes": ["Our DFT code projects the states on free atoms' orbitals, made orthogonal by Löwdin's method, and our own script averages over energy, so counts and shares are approximate.", "A shell's centre is the mean energy of the middle 80% of its filled states, over all its element's atoms, and its marks are the means around their 10% and 90% points. Its count includes its share of the bonds, so a formally empty shell has one too.", "What a shell has below the lowest energy that is counted, as in the 2s bands of N, O and F, is left out, so its count can be short.", "Energies are from the valence-band top, and states are counted down to −12 eV. A shell may have gaps between its marks, so its centre is a mean and needn't be a level. Weight in a distant band can pull a mark far out, and the centre too.", "The U lowers the filled states of the shell that it acts on and raises the empty ones, so these figures depend on its size.", "The shares of the highest filled and the lowest empty state are means over any states that are degenerate with them. Those within 0.3 eV can differ, since a flatter band nearby can outweigh that state.", "The rest of the states lies in shells that aren't named, such as most elements' outer s, or in no orbital, as between the atoms. Most metals' empty p shells aren't projected on, so their neighbours' counts and shares take in part of that weight.", "The remaining notes are on the crystal's structure and ground state.", "In our tests on oxides, the gap in r²SCAN with a U missed measured ones by 0.5 eV on average, and was about as often too wide as too narrow.", "r²SCAN+U can choose the wrong magnetic order, or give one to a crystal that really has none."], "caution": "The crystal's structure or ground state is in some doubt; see the notes after the results.", "structure": {"cell": {"a": 5.142, "b": 9.008, "c": 9.951, "beta": 101.16}, "sites": [["Li", "2a", 0, 0, 0], ["Li", "4c", 0.2507, 0.8309, 0.248], ["Li", "4c", 0.2486, 0.0036, 0.7539], ["Fe", "2a", 0, 0.3351, 0], ["Fe", "2b", 0, 0.4981, 0.5], ["Fe", "2b", 0, 0.8376, 0.5], ["Fe", "4c", 0.2508, 0.1632, 0.2481], ["Ti", "2a", 0, 0.6637, 0], ["Ti", "2b", 0, 0.1596, 0.5], ["O", "4c", 0.111, 0.0144, 0.3724], ["O", "4c", 0.1202, 0.3227, 0.3875], ["O", "4c", 0.1048, 0.5037, 0.8867], ["O", "4c", 0.1293, 0.8164, 0.8813], ["O", "4c", 0.1462, 0.6631, 0.3824], ["O", "4c", 0.1426, 0.1763, 0.8873]], "relaxed_in": "r²SCAN+U (U = 2.5 eV on Fe and 1.4 eV on Ti)", "starting_structure": "a calculated one from the Materials Project"}, "values": {"filled_shells": {"Fe 3d": {"electrons_per_atom": 6.1, "centre_eV": -4.15, "lower_mark_eV": -7.5, "upper_mark_eV": -0.7}, "Ti 3d": {"electrons_per_atom": 1.9, "centre_eV": -4.99, "lower_mark_eV": -6.6, "upper_mark_eV": -2.7}, "O 2p": {"electrons_per_atom": 5.2, "centre_eV": -4.18, "lower_mark_eV": -6.3, "upper_mark_eV": -2.0}}, "shares_within_0.3_eV_of_the_valence_band_top_percent": {"Fe 3d": 85, "O 2p": 12, "Ti 3d": 2, "the rest": 1}, "shares_within_0.3_eV_of_the_conduction_band_bottom_percent": {"Fe 3d": 80, "Ti 3d": 9, "O 2p": 9, "the rest": 1}, "shares_of_the_highest_filled_state_percent": {"Fe 3d": 85, "O 2p": 13, "Ti 3d": 1, "the rest": 1}, "shares_of_the_lowest_empty_state_percent": {"Fe 3d": 77, "Ti 3d": 12, "O 2p": 9, "the rest": 2}}, "ground_state": {"method": "r²SCAN+U", "program": "our DFT code", "energy_above_hull_meV_per_atom": 28, "magnetic_order": "antiferromagnetic"}, "notes_on_the_results": {"notes": ["The remaining notes are on the crystal's structure and ground state.", "The lowest calculated mixture of competing phases rests on the fitted energy of Fe, with which that metal's compounds are usually off by 0.1 eV for each of its atoms, and seldom by over 0.3. Alloys and other metal-rich compounds of Fe are left out in r²SCAN+U, and one of them might lower the mixture.", "The electrons with a U may settle in several states, and this is the lowest that a search found in this cell."]}, "run_times": {"this_property": ["Our DFT code, r²SCAN+U single point with density of states (48 atoms, 45 k-points, 396-point k-mesh for the density of states, spin-polarised): 3.0 min on 16 vCPUs (AMD EPYC)."]}}